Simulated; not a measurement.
{"series": "F at the O vacancy of amorphous Al₂O₃ in a stack of amorphous Al₂O₃ on amorphous InGaZnO₄, by its depth at interface 2, amorphous InGaZnO₄ over amorphous Al₂O₃", "what_changes": "its depth, and with it the local bonds and strain, which differ from site to site", "about": "These values are gathered from the members' own records, and the series may have further members that aren't given here. A pair of members is compared in the methods that have both. The methods disagree on it if two put it in opposite orders, each by more than any stated margin, and it's otherwise too close to tell if one is within that margin. Signs are counted likewise. A percentage is null where the mean size is within the margin. Agreement between methods doesn't show that they're right.", "quantities": [{"quantity": "the binding energy against the free atoms or radicals, in eV, with the Fermi level at mid-gap in amorphous InGaZnO₄", "methods_and_checks": ["Plane-wave PAW DFT, with waves that fade out about a cutoff of 510 eV and end at 561, the one k-point (¼, ¼, ¼) and 0.01 eV of Gaussian smearing. The meta-GGA r²SCAN and the screened hybrid HSE06 each relaxed all the atoms, at a fixed lattice. The learned potential PET-MAD proposed the forms. Each defect is in its lowest held charge, and a group such as OH is whole unless a note says otherwise. A layer's band edges are calculated apart, in the same functional on a k-mesh, and lined up by the potential at its inner atoms. They are the bulk material's, and lack a thin layer's confinement, though a monolayer's are those of the lone sheet. A crystal's have r²SCAN's shift from spin–orbit coupling, which nothing else has, and a glass's lie in the tails of its bands. Against 10 measured activation energies of H₂'s reaction with dangling bonds and of the H's loss, with zero-point terms, HSE06 was 0.35 eV off on average (16% of their size). That missed our marks, but beat predicting no change between like cases. The others' mean misses were: HISS 0.36 eV (17%), r²SCAN 0.39 eV (18%). At the Si and Ge of a channel, its barriers counted from H₂ in the gas were on average 0.33 eV too low (21%), and its energies to free an H atom 0.48 eV too high (18%). Some of the measured barriers count from H₂ dissolved in the oxide, which could move that first error by 0.1 eV (6%) either way. Those are all in Si, SiGe, SiC or SiO₂, and no other material's, passivant's or step's energy was checked. r²SCAN's anharmonic X–H stretches were on average 2.6% from 12 measured ones, some of them on free surfaces. That failed our check, as it did no better between like cases than predicting no change. Against 10 measured levels of dangling bonds at Si and SiC under SiO₂, HSE06 was 0.58 eV off on average (28% of the gap). That failed our check, as it did no better between like cases than predicting no change. On Si its +1/0 levels were on average 0.31 eV too low (28%), and its 0/−1 levels 0.13 eV too high (12%). On SiC those of a C adatom over a second-layer C, which may not be the measured centre, were 2.01 eV too high (62%). Against 46 measured levels of main-group defects in bulk crystals, placed in the middle of such stacks' channels, HSE06 gave a value for 43, and was 0.13 eV off on average (7% of the gap). That missed our marks, but beat predicting no change between like cases. Against 24 measured levels of transition metals placed likewise, HSE06 was 0.18 eV off on average (13% of the gap). That passed our check. Against 9 measured levels in insulators, which are less surely assigned, HSE06 gave a value for 7, and was 0.54 eV off on average (8% of the insulator's calculated gap), mostly too low. That missed our marks, but beat predicting no change between like cases. Against 36 measured valence offsets at insulators, HSE06 was 0.73 eV off on average (36% of their size), mostly too low. That missed our marks, but beat predicting no change between like cases. HSE06's isotropic hyperfine couplings were a median of 22% from 9 measured ones. That missed our marks, but beat predicting no change between like cases. For amorphous Al₂O₃ on amorphous InGaZnO₄, the HSE06 barrier for holes from amorphous InGaZnO₄ into amorphous Al₂O₃, as a mean over its interfaces, is 1.21 eV (127%) under one laboratory's measurement, and has the opposite sign, so which side's band edge is the higher is probably wrong here."], "members": [{"member": "at a depth of 0.4 Å (O214, which was bonded to two Al and two In)", "note": "At mid-gap HSE06 has the charge +2 when bare, and +1 with the passivant. Bare: In HSE06's charge +2 the atoms that have moved or rebonded reach nearly or right across the cell, so that form may need its own periodic images. Bare: In HSE06 these atoms have left their sites in the clean stack, by up to 1.7 Å: in charge +2, Zn46, Zn49, Al148 and Al177. The energies and levels of such a charge include that rearrangement. ", "HISS": 4.0, "r²SCAN": 4.71}, {"member": "at a depth of 1.4 Å (O194, which was bonded to three Al)", "note": "At mid-gap HSE06 has the charge +2 when bare, and +1 with the passivant. Bare: In r²SCAN charge +2 lies 1.99 eV lower, by its relaxation alone, once the defect has moved to a site nearby, which isn't counted here.", "HSE06": 4.21, "HISS": 4.38, "r²SCAN": 4.86}, {"member": "at a depth of 2.0 Å (O73, which was bonded to two Al)", "note": "At mid-gap HSE06 has the charge +2 when bare, and +1 with the passivant. Bare: In HSE06's charge +2 the atoms that have moved or rebonded reach nearly or right across the cell, so that form may need its own periodic images. ", "r²SCAN": 4.57}, {"member": "at a depth of 5.1 Å (O234, which was bonded to three Al)", "note": "At mid-gap HSE06 has the charge +2 when bare, and +1 with the passivant. Bare: In r²SCAN charge +2 lies 0.22 eV lower, by its relaxation alone, once the defect has moved to a site nearby, which isn't counted here. Bare: In HSE06's charge +2 the stack has rebonded well beyond the defect, and an atom over 5 Å away has moved by over 1 Å. Its energy and levels include that rearrangement. With the passivant: In charge +1 the atoms ended in different forms in HSE06 and r²SCAN, so part of their difference is one of structure.", "r²SCAN": 3.79}]}, {"quantity": "the energy that passivation takes up, in eV, with atoms exchanged with their elements and the Fermi level at mid-gap in amorphous InGaZnO₄", "methods_and_checks": ["Plane-wave PAW DFT, with waves that fade out about a cutoff of 510 eV and end at 561, the one k-point (¼, ¼, ¼) and 0.01 eV of Gaussian smearing. The meta-GGA r²SCAN and the screened hybrid HSE06 each relaxed all the atoms, at a fixed lattice. The learned potential PET-MAD proposed the forms. Each defect is in its lowest held charge, and a group such as OH is whole unless a note says otherwise. A layer's band edges are calculated apart, in the same functional on a k-mesh, and lined up by the potential at its inner atoms. They are the bulk material's, and lack a thin layer's confinement, though a monolayer's are those of the lone sheet. A crystal's have r²SCAN's shift from spin–orbit coupling, which nothing else has, and a glass's lie in the tails of its bands. Against 10 measured activation energies of H₂'s reaction with dangling bonds and of the H's loss, with zero-point terms, HSE06 was 0.35 eV off on average (16% of their size). That missed our marks, but beat predicting no change between like cases. The others' mean misses were: HISS 0.36 eV (17%), r²SCAN 0.39 eV (18%). At the Si and Ge of a channel, its barriers counted from H₂ in the gas were on average 0.33 eV too low (21%), and its energies to free an H atom 0.48 eV too high (18%). Some of the measured barriers count from H₂ dissolved in the oxide, which could move that first error by 0.1 eV (6%) either way. Those are all in Si, SiGe, SiC or SiO₂, and no other material's, passivant's or step's energy was checked. r²SCAN's anharmonic X–H stretches were on average 2.6% from 12 measured ones, some of them on free surfaces. That failed our check, as it did no better between like cases than predicting no change. Against 10 measured levels of dangling bonds at Si and SiC under SiO₂, HSE06 was 0.58 eV off on average (28% of the gap). That failed our check, as it did no better between like cases than predicting no change. On Si its +1/0 levels were on average 0.31 eV too low (28%), and its 0/−1 levels 0.13 eV too high (12%). On SiC those of a C adatom over a second-layer C, which may not be the measured centre, were 2.01 eV too high (62%). Against 46 measured levels of main-group defects in bulk crystals, placed in the middle of such stacks' channels, HSE06 gave a value for 43, and was 0.13 eV off on average (7% of the gap). That missed our marks, but beat predicting no change between like cases. Against 24 measured levels of transition metals placed likewise, HSE06 was 0.18 eV off on average (13% of the gap). That passed our check. Against 9 measured levels in insulators, which are less surely assigned, HSE06 gave a value for 7, and was 0.54 eV off on average (8% of the insulator's calculated gap), mostly too low. That missed our marks, but beat predicting no change between like cases. Against 36 measured valence offsets at insulators, HSE06 was 0.73 eV off on average (36% of their size), mostly too low. That missed our marks, but beat predicting no change between like cases. HSE06's isotropic hyperfine couplings were a median of 22% from 9 measured ones. That missed our marks, but beat predicting no change between like cases. For amorphous Al₂O₃ on amorphous InGaZnO₄, the HSE06 barrier for holes from amorphous InGaZnO₄ into amorphous Al₂O₃, as a mean over its interfaces, is 1.21 eV (127%) under one laboratory's measurement, and has the opposite sign, so which side's band edge is the higher is probably wrong here."], "members": [{"member": "at a depth of 0.4 Å (O214, which was bonded to two Al and two In)", "note": "At mid-gap HSE06 has the charge +2 when bare, and +1 with the passivant. Bare: In HSE06's charge +2 the atoms that have moved or rebonded reach nearly or right across the cell, so that form may need its own periodic images. Bare: In HSE06 these atoms have left their sites in the clean stack, by up to 1.7 Å: in charge +2, Zn46, Zn49, Al148 and Al177. The energies and levels of such a charge include that rearrangement. "}, {"member": "at a depth of 1.4 Å (O194, which was bonded to three Al)", "note": "At mid-gap HSE06 has the charge +2 when bare, and +1 with the passivant. Bare: In r²SCAN charge +2 lies 1.99 eV lower, by its relaxation alone, once the defect has moved to a site nearby, which isn't counted here.", "HSE06": -3.43, "HISS": -3.73, "r²SCAN": -4.01}, {"member": "at a depth of 2.0 Å (O73, which was bonded to two Al)", "note": "At mid-gap HSE06 has the charge +2 when bare, and +1 with the passivant. Bare: In HSE06's charge +2 the atoms that have moved or rebonded reach nearly or right across the cell, so that form may need its own periodic images. "}, {"member": "at a depth of 5.1 Å (O234, which was bonded to three Al)", "note": "At mid-gap HSE06 has the charge +2 when bare, and +1 with the passivant. Bare: In r²SCAN charge +2 lies 0.22 eV lower, by its relaxation alone, once the defect has moved to a site nearby, which isn't counted here. Bare: In HSE06's charge +2 the stack has rebonded well beyond the defect, and an atom over 5 Å away has moved by over 1 Å. Its energy and levels include that rearrangement. With the passivant: In charge +1 the atoms ended in different forms in HSE06 and r²SCAN, so part of their difference is one of structure."}]}]}